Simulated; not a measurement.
{"formula": "CdGeAs2", "space_group": "I-42d", "property": "relaxed structure and ground state", "method": {"name": "AM05", "program": "VASP 6.6.1", "in_general": "The crystal is relaxed with density functional theory in VASP, a plane-wave PAW code, using AM05, a GGA functional, with spin. DFT starts from a learned potential's guess (PET-MAD or PET-OMat) where that lies near the starting structure, and from the starting structure too where the guess goes far. A few collinear magnetic orders are tried wherever a moment survives, and the relaxation keeps the starting symmetry unless such an order lowers it. All this is at 0 K, for perfectly ordered crystals, without zero-point energy, spin–orbit coupling, a Hubbard U or long-range dispersion forces. VASP gives the energies, forces and stresses, and our own optimiser moves the atoms and the cell, with the stress corrected for the finite cutoff."}, "structure": {"cell": {"a": 5.959, "c": 11.322}, "sites": [["Cd", "4a", 0, 0, 0], ["Ge", "4b", 0, 0, 0.5], ["As", "8d", 0.2757, 0.25, 0.125]], "relaxed_in": "AM05", "starting_structure": "a calculated one from the Materials Project", "before_relaxation": {"space_group": "I-42d", "cell": {"a": 5.978, "c": 11.329}, "sites": [["Cd", "4a", 0, 0, 0], ["Ge", "4b", 0, 0, 0.5], ["As", "8d", 0.2788, 0.25, 0.125]]}}, "values": {"volume_Å3_per_atom": 25.12, "density_g_per_cm3": 5.53, "formation_energy_eV_per_atom": -0.073, "band_gap_eV": 0.0, "magnetic_order": "none"}, "notes_on_the_results": {"notes": ["Relaxed CdGeAs₂: space group I-42d, 8 atoms in the primitive cell, 25.12 Å³ per atom, 5.53 g/cm³", "Neighbours: Cd has 4 As at 2.63 Å [CdAs₄ tetrahedron, angles 107 to 115°]. Ge has 4 As at 2.45 Å [GeAs₄ tetrahedron]. As has 2 Ge at 2.45 Å and 2 Cd at 2.63 Å.", "Formation energy: −0.073 eV per atom, from hcp Cd (space group P6_3/mmc), Ge (space group Fd-3m) and grey As (space group R-3m).", "Magnetism: no moments survive from a start with parallel spins.", "Band gap (AM05): none, or under 0.05 eV, as the valence and conduction bands touch or nearly do. They are at most 0.02 eV apart, and the search goes no further. The density of states at the Fermi level, averaged over about 0.1 eV, is under 0.02 per eV per atom."]}, "run_times": {"this_calculation": ["VASP, AM05 single point, 3 runs (8 atoms): from 33 s (3×3×3 k-mesh, spin-polarised, light settings) to 47 s (128 k-points) on 16 vCPUs, summing to 2.0 min.", "The learned potential PET-OMat, finite-difference Hessian to precondition DFT's relaxation (8 atoms): 11 s on 4 vCPUs (AMD EPYC).", "VASP, AM05 relaxation (8 atoms, 75 k-points, 3 steps): 68 s on 16 vCPUs (Intel Xeon).", "VASP, AM05 single point with band energies (8 atoms, 5×5×5 k-mesh, bands at 295 k-points): 3.0 min on 16 vCPUs (AMD EPYC).", "Together these used 99 vCPU-minutes."]}}